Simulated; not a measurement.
{"formula": "ZnCoGeO4", "space_group": "P4_122", "property": "phonon spectrum", "method": {"name": "harmonic phonons by finite displacements in r²SCAN+U", "program": "The DFT code for the forces and phonopy 4.13 for the interpolation, with our own scripts for the force constants and sums", "known_error": "In our tests of r²SCAN on magnetic insulators, mostly with a U, the highest optical frequency at Γ, without any longitudinal shift, was typically 1% from the measured one and at worst 35% (17 crystals), and the entropy, which lacks the spins' part, up to 22% too low (4)."}, "notes": ["The force constants are from frozen waves at 6 distinct wavevectors, on a superlattice that is at least 11 Å across.", "Its magnetic state has less symmetry than its space group, as has any distortion that comes with it, which can split modes, and where it makes two kinds of one named point, the softer is listed.", "The LO–TO splitting is from Born charges and ε∞ found by perturbation theory with PBEsol+U, on the crystal as relaxed in PBEsol+U, with a U of 3.32 eV on Co, so the longitudinal modes and the highest frequency are less sure than the rest.", "The sums over the modes are given whether or not the crystal survives to each temperature, and leave out anharmonicity, thermal expansion and the spins' part.", "An instability between the calculated wavevectors could be missed, as could a weak one to a uniform strain.", "The Debye temperature is that of a Debye spectrum with the same mean frequency, and can lie far from the usual one, which rests on the sound waves.", "The dispersion's lines are in the reciprocal axes of the conventional cell, and run from Γ up to the wave that doubles the primitive cell. A point with * is interpolated, which is least sure for the lowest branches, and can make a real mode imaginary. At ζ = 0 the longitudinal modes have their shift for that direction. The moments make some equivalent directions unlike. Each line is only one of those, and its indices don't say which.", "The remaining notes are on the crystal's structure and ground state.", "In our tests on oxides, the gap in r²SCAN with a U missed measured ones by 0.5 eV on average, and was about as often too wide as too narrow.", "r²SCAN+U can choose the wrong magnetic order, or give one to a crystal that really has none."], "structure": {"cell": {"a": 5.949, "c": 8.215}, "sites": [["Zn", "4c", 0.2511, 0.2511, 0.375], ["Co", "4a", 0, 0.2462, 0], ["Ge", "4b", 0.5, 0.2477, 0], ["O", "8d", 0.0321, 0.2724, 0.7473], ["O", "8d", 0.2709, 0.4794, 0.982]], "relaxed_in": "r²SCAN+U (U = 2.3 eV on Co)", "starting_structure": "a calculated one from the Open Quantum Materials Database"}, "values": {"has_imaginary_modes": false, "highest_frequency_cm-1": 717, "optical_frequencies_at_gamma_cm-1": [122, 123, 126, 126, 145, 145, 150, 162, 162, 164, 167, 172, 172, 172, 174, 179, 179, 191, 191, 204, 214, 222, 222, 231, 257, 264, 272, 277, 288, 288, 318, 318, 325, 325, 325, 341, 344, 359, 366, 374, 374, 383, 395, 397, 397, 405, 415, 416, 416, 437, 443, 443, 451, 468, 492, 492, 504, 516, 525, 526, 530, 530, 537, 546, 549, 549, 557, 592, 592, 600, 606, 611, 611, 620, 647, 660, 660, 698, 698, 708, 717], "frequencies_at_zone_boundary_cm-1": {"Z": [77, 77, 78, 78, 123, 123, 142, 142, 142, 142, 152, 152, 163, 163, 174, 174, 175, 175, 182, 182, 187, 187, 190, 190, 217, 217, 248, 248, 269, 269, 305, 305, 307, 307, 319, 319, 320, 320, 359, 359, 361, 361, 376, 376, 381, 381, 406, 406, 415, 415, 434, 434, 439, 439, 455, 455, 473, 473, 501, 501, 523, 523, 531, 531, 548, 548, 554, 554, 556, 556, 592, 592, 598, 598, 628, 628, 658, 658, 661, 661, 701, 701, 712, 712], "X": [80, 87, 98, 115, 124, 134, 137, 142, 145, 152, 156, 162, 162, 163, 172, 172, 174, 175, 178, 195, 195, 196, 210, 223, 226, 237, 241, 267, 270, 278, 282, 287, 297, 298, 302, 305, 334, 337, 345, 347, 348, 367, 370, 372, 382, 391, 397, 406, 413, 418, 421, 435, 437, 440, 467, 472, 490, 501, 510, 512, 516, 522, 523, 528, 534, 536, 552, 554, 563, 567, 569, 587, 598, 624, 633, 634, 636, 639, 678, 682, 699, 701, 706, 712], "R": [91, 91, 94, 94, 122, 122, 123, 123, 141, 141, 156, 156, 163, 163, 174, 174, 190, 190, 197, 197, 205, 205, 225, 225, 233, 233, 242, 242, 266, 266, 282, 282, 298, 298, 304, 304, 334, 334, 347, 347, 367, 367, 373, 373, 381, 381, 398, 398, 421, 421, 428, 428, 443, 443, 453, 453, 496, 496, 505, 505, 527, 527, 531, 531, 536, 536, 543, 543, 561, 561, 587, 587, 602, 602, 630, 630, 653, 653, 672, 672, 705, 705, 709, 709], "M": [112, 120, 120, 120, 122, 122, 128, 132, 161, 163, 163, 163, 171, 171, 172, 178, 185, 191, 198, 198, 206, 206, 215, 225, 239, 251, 254, 254, 256, 256, 260, 263, 305, 307, 314, 314, 314, 322, 329, 329, 344, 357, 357, 380, 404, 404, 404, 409, 409, 417, 422, 422, 449, 478, 478, 480, 501, 505, 505, 509, 525, 525, 530, 544, 545, 550, 551, 559, 559, 570, 570, 586, 588, 606, 606, 641, 656, 658, 658, 667, 695, 700, 700, 709], "A": [123, 123, 124, 124, 128, 128, 133, 133, 157, 157, 158, 158, 160, 160, 172, 172, 179, 179, 185, 185, 228, 228, 236, 236, 243, 243, 250, 250, 252, 252, 274, 274, 299, 299, 315, 315, 318, 318, 325, 325, 354, 354, 375, 375, 394, 394, 395, 395, 422, 422, 428, 428, 453, 453, 489, 489, 494, 494, 515, 515, 520, 520, 535, 535, 543, 543, 548, 548, 570, 570, 581, 581, 588, 588, 635, 635, 655, 655, 667, 667, 695, 695, 706, 706]}, "dispersion_cm-1": {"(ζ, 0, 0)": {"ζ = 0": [0, 0, 0, 122, 123, 126, 126, 145, 145, 150, 163, 163, 164, 167, 172, 172, 174, 176, 179, 179, 191, 191, 204, 214, 222, 222, 231, 257, 264, 272, 277, 288, 288, 318, 325, 325, 325, 329, 341, 344, 359, 366, 374, 376, 383, 395, 397, 400, 405, 415, 416, 435, 437, 443, 451, 468, 469, 492, 504, 516, 525, 526, 529, 530, 536, 537, 546, 549, 557, 563, 592, 600, 606, 609, 611, 620, 647, 660, 660, 667, 698, 699, 708, 717], "ζ = 1/4*": [42, 56, 99, 117, 123, 129, 133, 144, 146, 147, 158, 160, 163, 164, 170, 171, 174, 175, 180, 181, 187, 195, 204, 220, 230, 231, 247, 259, 268, 268, 274, 288, 298, 310, 316, 319, 321, 332, 344, 345, 358, 358, 376, 379, 386, 390, 397, 400, 406, 413, 423, 434, 441, 442, 460, 464, 478, 504, 504, 516, 519, 520, 526, 531, 533, 540, 551, 551, 554, 568, 582, 596, 597, 609, 625, 628, 644, 652, 671, 674, 697, 702, 706, 715], "ζ = 1/2": [80, 87, 98, 115, 124, 134, 137, 142, 145, 152, 156, 162, 162, 163, 172, 172, 174, 175, 178, 195, 195, 196, 210, 223, 226, 237, 241, 267, 270, 278, 282, 287, 297, 298, 302, 305, 334, 337, 345, 347, 348, 367, 370, 372, 382, 391, 397, 406, 413, 418, 421, 435, 437, 440, 467, 472, 490, 501, 510, 512, 516, 522, 523, 528, 534, 536, 552, 554, 563, 567, 569, 587, 598, 624, 633, 634, 636, 639, 678, 682, 699, 701, 706, 712]}, "(ζ, ζ, 0)": {"ζ = 0": [0, 0, 0, 122, 123, 126, 126, 145, 145, 150, 163, 163, 164, 167, 172, 172, 174, 176, 179, 179, 191, 191, 204, 214, 222, 222, 231, 257, 264, 272, 277, 288, 288, 318, 325, 325, 325, 329, 341, 344, 359, 366, 374, 376, 383, 395, 397, 400, 405, 415, 416, 435, 437, 443, 451, 468, 469, 492, 504, 516, 525, 526, 529, 530, 536, 537, 546, 549, 557, 563, 592, 600, 606, 609, 611, 620, 647, 660, 660, 667, 698, 699, 708, 717], "ζ = 1/4*": [75, 79, 125, 126, 127, 128, 130, 136, 142, 156, 158, 159, 163, 165, 168, 172, 173, 175, 182, 186, 191, 195, 211, 220, 236, 237, 246, 258, 261, 270, 280, 298, 301, 302, 306, 314, 326, 326, 334, 347, 348, 367, 368, 379, 389, 394, 398, 398, 410, 419, 426, 432, 436, 465, 466, 468, 489, 489, 510, 510, 518, 521, 529, 534, 540, 541, 547, 555, 556, 576, 580, 588, 592, 606, 629, 635, 636, 662, 664, 669, 699, 699, 705, 713], "ζ = 1/2": [112, 120, 120, 120, 122, 122, 128, 132, 161, 163, 163, 163, 171, 171, 172, 178, 185, 191, 198, 198, 206, 206, 215, 225, 239, 251, 254, 254, 256, 256, 260, 263, 305, 307, 314, 314, 314, 322, 329, 329, 344, 357, 357, 380, 404, 404, 404, 409, 409, 417, 422, 422, 449, 478, 478, 480, 501, 505, 505, 509, 525, 525, 530, 544, 545, 550, 551, 559, 559, 570, 570, 586, 588, 606, 606, 641, 656, 658, 658, 667, 695, 700, 700, 709]}, "(0, 0, ζ)": {"ζ = 0": [0, 0, 0, 122, 123, 126, 126, 145, 145, 150, 163, 163, 166, 167, 172, 172, 172, 179, 179, 179, 191, 191, 204, 214, 222, 222, 232, 264, 267, 272, 277, 288, 288, 318, 318, 325, 325, 335, 341, 344, 359, 366, 374, 374, 395, 397, 397, 403, 405, 416, 416, 437, 443, 443, 451, 468, 470, 492, 492, 504, 516, 525, 530, 530, 537, 546, 549, 549, 557, 590, 592, 592, 606, 611, 611, 620, 647, 649, 660, 660, 698, 698, 708, 717], "ζ = 1/4*": [41, 41, 63, 106, 107, 134, 134, 146, 146, 153, 154, 162, 165, 169, 170, 173, 174, 177, 179, 180, 181, 186, 205, 206, 207, 226, 243, 250, 265, 277, 289, 291, 302, 314, 315, 317, 328, 336, 345, 349, 359, 369, 371, 377, 383, 390, 404, 407, 407, 419, 424, 432, 438, 449, 451, 463, 470, 482, 497, 509, 512, 528, 530, 532, 536, 549, 550, 554, 554, 581, 591, 592, 594, 603, 622, 629, 651, 655, 659, 663, 696, 705, 706, 716], "ζ = 1/2": [77, 77, 78, 78, 123, 123, 142, 142, 142, 142, 152, 152, 163, 163, 174, 174, 175, 175, 182, 182, 187, 187, 190, 190, 217, 217, 248, 248, 269, 269, 305, 305, 307, 307, 319, 319, 320, 320, 359, 359, 361, 361, 376, 376, 381, 381, 406, 406, 415, 415, 434, 434, 439, 439, 455, 455, 473, 473, 501, 501, 523, 523, 531, 531, 548, 548, 554, 554, 556, 556, 592, 592, 598, 598, 628, 628, 658, 658, 661, 661, 701, 701, 712, 712]}}, "density_of_states": {"bin_width_cm-1": 40, "percent_of_modes": [0, 1, 3, 10, 11, 6, 5, 7, 6, 7, 7, 4, 6, 9, 6, 4, 5, 5]}, "mean_frequency_cm-1": 374, "mean_frequency_by_element_cm-1": {"Zn": 187, "Co": 224, "Ge": 280, "O": 482}, "debye_temperature_of_the_mean_frequency_K": 718, "widest_gap_cm-1": 13, "branch_groups": [{"branches": 80, "range_cm-1": [0, 682], "kinetic_energy_percent": {"O": 55, "Co": 15, "Ge": 15, "Zn": 15}}, {"branches": 4, "range_cm-1": [695, 717], "kinetic_energy_percent": {"O": 98}}], "zero_point_energy_meV_per_atom": 69.6, "vibrational_free_energy_meV_per_atom": {"50 K": 70, "100 K": 68, "200 K": 61, "298 K": 47, "600 K": -33, "1000 K": -194}, "vibrational_entropy_J_per_K_mol_atoms": {"50 K": 0.7, "100 K": 3.5, "200 K": 10.8, "298 K": 17.4, "600 K": 32.3, "1000 K": 44.4}, "isochoric_heat_capacity_J_per_K_mol_atoms": {"50 K": 2.0, "100 K": 6.7, "200 K": 14.4, "298 K": 18.7, "600 K": 23.0, "1000 K": 24.2}, "isochoric_specific_heat_at_298_K_J_per_g_K": 0.502, "mean_on_site_force_constant_N_per_m": {"Zn": 162, "Co": 208, "Ge": 420, "O": 239}, "rms_displacement_along_one_axis_at_298_K_Å": {"Zn": 0.072, "Co": 0.068, "Ge": 0.057, "O": 0.069}, "rms_displacement_along_one_axis_at_0_K_Å": {"Zn": 0.04, "Co": 0.039, "Ge": 0.033, "O": 0.051}, "rms_displacement_by_axis_at_298_K_Å": {"Zn": {"c": 0.074, "perpendicular to c": 0.07}, "Co": {"c": 0.07, "perpendicular to c": 0.066}, "Ge": {"c": 0.058, "perpendicular to c": 0.057}, "O": {"c": 0.07, "perpendicular to c": 0.068}}}, "ground_state": {"method": "r²SCAN+U", "program": "dft", "energy_above_hull_meV_per_atom": 0, "magnetic_order": "antiferromagnetic"}, "notes_on_the_results": {"notes": ["The optical frequencies at Γ are without the shift of the longitudinal modes, which takes none above the highest.", "The zone's boundary is listed only where a wave doubles the cell. The softest mode there has 30% of its kinetic energy on Zn, 25% on Co, 24% on Ge and 21% on O, and moves the atoms mostly perpendicular to c.", "The forces are those of its calculated antiferromagnetic order at 0 K."]}, "run_times": {"this_property": ["r²SCAN+U single point, 190 runs (spin-polarised): from 99 s (56 atoms, 64 k-points) to 27 min (112 atoms, 32 k-points) on 16 vCPUs, summing to 23 h.", "PBEsol+U single point, 2 runs (56 atoms, 3×3×3 k-mesh, spin-polarised): 16 to 19 s each on 16 vCPUs.", "PBEsol+U search for the lowest filling of the orbitals (56 atoms, 4 k-points, spin-polarised, light settings): 2.5 min on 16 vCPUs (AMD EPYC).", "PBEsol+U relaxation, 2 runs (56 atoms, spin-polarised): 49 s (96 k-points, 2 steps) and 58 s (3×3×3 k-mesh, 7 steps) on 16 vCPUs.", "PBEsol+U single point with band energies, 2 runs (56 atoms, 96 k-points, spin-polarised): 96 s (bands at 22 k-points) and 2.7 min (bands at 52 k-points) on 16 vCPUs (Intel Xeon).", "PBEsol+U DFPT permittivity and Born charges with their ground state (56 atoms, 36 k-points, 4×4×4 k-mesh for the field's response in a reduced basis, spin-polarised): 20 min on 32 vCPUs (Intel Xeon).", "phonopy, phonon spectrum and thermal properties from given force constants (28 atoms): 6 s on 4 vCPUs (AMD EPYC).", "phonopy, phonon density of states from given force constants (28 atoms): 3 s on 4 vCPUs (AMD EPYC).", "phonopy, phonon dispersion from given force constants (28 atoms): 2 s on 4 vCPUs (AMD EPYC).", "Together these used 382 vCPU-hours."]}}